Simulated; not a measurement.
{"title": "The resistivity that dilute N adds to RhSi", "method": "Plane-wave PAW DFT in our DFT code, at 570 eV with a Fermi–Dirac smearing of 0.1 eV. In a small cell of 64 sites, r²SCAN relaxed each defect from one or more shaken starts with no symmetry, and the lowest end was searched for lower electronic and magnetic states in each functional but LAK, which is run without spin, and only where r²SCAN finds no moment. A moment that gains under 0.01 eV is dropped. That form, and up to two within 0.2 eV of it, were then relaxed with their symmetry held in a large cell of 192 sites at the crystal's own lattice, which chose between them. The resistivity is that of a lone defect in the infinite metal, to all orders in the large cell's self-consistent potential (on 3×3×3 k-points), and is averaged over its equivalent sites and orientations. One at.% is one defect for each 100 of the crystal's atoms. PBEsol, RPBE and LAK take the same structure, scaled to their own volume of the crystal. It's the cold, dilute limit, with no phonons, clusters or Kondo effect, and with no spin–orbit coupling unless that is named.", "our tests": "In our r²SCAN tests on about ten symmetric defects in six good metals, a denser mesh or a smearing of 0.04 eV changed the resistivity by at most 2%, and a cell of half the size by at most 4% (or 5% for one very weak scatterer). On 28 impurities' places, about twice as many fresh starts of the same kinds found nothing lower by more than about 0.01 eV, but other kinds of start often did. The functionals' spread is no bound on the error. Every guest between the sites also had a separate search, which began with it in a host atom's place. That found a lower form for about one in twelve, all in compounds, and their records give that form or tell of it. About half of all the guests between the sites also had a wider search in VASP, which led to a form lower than ours for about 4% of them, so some of the rest probably have one too. Where H, B, C, N, O, F, P, S, Cl or Ar stands for a host atom, it was also searched from farther off that site. That found a lower form or pair at about one site in five, as their records say. Other guests had that search only in a few roomy hosts. About 600 of the searched sites also had a wider search in VASP, which led to a still lower form or pair at about 4% of them, so some of the rest probably have one too.", "lab check": "This method passed its lab check on elemental metals. The main method differed from the measured residual resistivities of 67 solutes and vacancies, in 12 elemental metals, by 30% on average, where our limit for passing is 35%. The 6 vacancies were off by a factor of 1.6 on average (5 too high), and the 12 solutes in cobalt by a factor of 1.6 on average (11 too low). The worst was a magnetic solute, too low by a factor of 4.9 in r²SCAN, but within a quarter in three other functionals. The main method differed from 6 less certain values, among them Ru's only two, by a factor of 2.3 on average. We found no measurement for Rh, Ir or a compound.", "host": {"formula": "RhSi", "structure": "MnP type", "space group": "Pnma (62)", "a, b and c in r²SCAN, Å": [5.545, 3.095, 6.372]}, "defects": [{"defect": "N between the sites", "the added resistivity in the dilute limit, in µΩ·cm per at.%, as a mean over directions": {"r²SCAN": 303.0, "PBEsol": 300.0, "RPBE": 312.0, "LAK": 315.0}, "the methods' range, as % of their mean": 5, "that resistivity along each axis, in r²SCAN": {"a": 650.0, "b": 60.0, "c": 199.0}, "that resistivity from the small cell, in r²SCAN": {"relaxed": 302.0}, "the relaxed defect, in r²SCAN": {"nearest atoms' distances from it, Å (and those of their sites in the perfect crystal)": ["1 Si at 1.73 (1.21)", "2 Si at 1.80 (1.83)", "1 Rh at 2.01 (1.73)"], "largest move of a host atom, Å": 0.53, "swelling of the crystal at a fixed number of sites, Å³, from the stress": 9.9, "Bader charge, e": -2.13, "host atoms' median Bader charges, e": {"Si": 0.81, "Rh": -0.81}}, "search": {"starts": 7, "of which ended in this form": 5, "next lowest ends, in r²SCAN": [{"eV higher, in the small cell": 0.32, "nearest atoms": {"Si": 1, "Rh": 3}, "shortest distance, Å": 1.69}]}, "doubts": ["Some of these results are doubtful; see the notes after them."], "notes_on_the_results": {"doubts": ["Defects add very much in this crystal, as they do in semimetals. The value is only the slope at vanishing concentration, with the pure, cold crystal's Fermi level. A whole at.% would shift and blur the bands, and may add far less, as it may at room temperature."]}}, {"defect": "N bound to a vacancy on the Si site", "the added resistivity in the dilute limit, in µΩ·cm per at.%, as a mean over directions": {"r²SCAN": 177.0, "PBEsol": 184.0, "RPBE": 190.0, "LAK": 176.0}, "the methods' range, as % of their mean": 8, "that resistivity along each axis, in r²SCAN": {"a": 398.0, "b": 29.3, "c": 104.0}, "that resistivity from the small cell, in r²SCAN": {"relaxed": 191.0, "with the host's atoms left on their sites": 144.0}, "the relaxed defect, in r²SCAN": {"nearest atoms' distances from it, Å (and those of their sites in the perfect crystal)": ["2 Si at 1.87 (2.02)", "1 Rh at 2.25 (2.10)", "2 Rh at 2.31 (2.30)"], "largest move of a host atom, Å": 0.17, "distance from the site's middle, Å": 0.89, "swelling of the crystal at a fixed number of sites, Å³, from the stress": -1.7, "Bader charge, e": -1.67, "host atoms' median Bader charges, e": {"Si": 0.81, "Rh": -0.81}}, "search": {"starts": 7, "of which ended in this form": 4, "next lowest ends, in r²SCAN": [{"eV higher, in the small cell": 0.24, "nearest atoms": {"Rh": 3}, "shortest distance, Å": 2.0}, {"eV higher, in the small cell": 0.33, "nearest atoms": {"Rh": 3}, "shortest distance, Å": 2.0}]}, "doubts": ["Some of these results are doubtful; see the notes after them."], "notes_on_the_results": {"doubts": ["Defects add very much in this crystal, as they do in semimetals. The value is only the slope at vanishing concentration, with the pure, cold crystal's Fermi level. A whole at.% would shift and blur the bands, and may add far less, as it may at room temperature."]}}, {"defect": "N bound to a vacancy on the Rh site", "the added resistivity in the dilute limit, in µΩ·cm per at.%, as a mean over directions": {"r²SCAN": 219.0, "PBEsol": 219.0, "RPBE": 223.0, "LAK": 225.0}, "the methods' range, as % of their mean": 3, "that resistivity along each axis, in r²SCAN": {"a": 471.0, "b": 46.1, "c": 141.0}, "that resistivity from the small cell, in r²SCAN": {"relaxed": 198.0, "with the host's atoms left on their sites": 142.0}, "the relaxed defect, in r²SCAN": {"nearest atoms' distances from it, Å (and those of their sites in the perfect crystal)": ["1 Si at 1.75 (1.28)", "2 Si at 1.85 (2.10)"], "largest move of a host atom, Å": 0.51, "distance from the site's middle, Å": 1.21, "swelling of the crystal at a fixed number of sites, Å³, from the stress": -0.9, "Bader charge, e": -2.2, "host atoms' median Bader charges, e": {"Si": 0.81, "Rh": -0.81}}, "search": {"starts": 7, "of which ended in this form": 2, "next lowest ends, in r²SCAN": [{"eV higher, in the large cell": 0.08, "nearest atoms": {"Si": 3}, "shortest distance, Å": 1.77}, {"eV higher, in the large cell": 0.17, "nearest atoms": {"Si": 3, "Rh": 1}, "shortest distance, Å": 1.81}, {"eV higher, in the small cell": 0.23, "nearest atoms": {"Si": 3, "Rh": 1}, "shortest distance, Å": 1.8}]}, "doubts": ["Some of these results are doubtful; see the notes after them."], "notes_on_the_results": {"doubts": ["Defects add very much in this crystal, as they do in semimetals. The value is only the slope at vanishing concentration, with the pure, cold crystal's Fermi level. A whole at.% would shift and blur the bands, and may add far less, as it may at room temperature.", "Even the large cell's outer half moves by 0.03 Å (rms), where under 0.01 is usual, so the defect's resistivity and energy may depend on the cell."]}}], "where it sits": {"about": "Each place's energy over the lowest one's, in eV, with any host atom that it replaces returned to the crystal. Vibrations are left out, and this doesn't say how much dissolves. The energies depend on the host's chemical potentials, and are given at the two outer bounds, where one of its own point defects costs nothing. A compound that forms a second phase first can stop an eV or more short of either. A functional is left out if those defects lack it, or if in it they would form by themselves. A place that is lowest at both bounds is lowest at any composition, and otherwise these don't settle it.", "at the bound that is rich in Rh": {"between the sites": {"r²SCAN": 0.61, "PBEsol": 0.44, "RPBE": 0.51}, "bound to a vacancy on the Si site": {"r²SCAN": 0.0, "PBEsol": 0.0, "RPBE": 0.0}, "bound to a vacancy on the Rh site": {"r²SCAN": 2.14, "PBEsol": 2.02, "RPBE": 1.95}}, "at the bound that is rich in Si": {"between the sites": {"r²SCAN": 1.57, "PBEsol": 1.44, "RPBE": 1.39}, "bound to a vacancy on the Si site": {"r²SCAN": 4.07, "PBEsol": 4.01, "RPBE": 3.72}, "bound to a vacancy on the Rh site": {"r²SCAN": 0.0, "PBEsol": 0.0, "RPBE": 0.0}}, "halfway between those": {"between the sites": {"r²SCAN": 0.02, "PBEsol": 0.0, "RPBE": 0.0}, "bound to a vacancy on the Si site": {"r²SCAN": 0.96, "PBEsol": 1.07, "RPBE": 0.91}, "bound to a vacancy on the Rh site": {"r²SCAN": 0.0, "PBEsol": 0.07, "RPBE": 0.03}}}, "series": ["The resistivity of N between the sites in conductors for wiring (those whose own defects typically add over 60 µΩ·cm per at.%)", "The resistivity of foreign atoms between the sites of RhSi", "The resistivity of N in place of an atom in conductors for wiring (those whose own defects typically add over 60 µΩ·cm per at.%)", "The resistivity of foreign atoms on the Si site of RhSi", "The resistivity of foreign atoms on the Rh site of RhSi"], "structures, in r²SCAN": {"crystal": {"primitive vectors, Å": [[0.0, -3.0947, 0.0], [-5.545, 0.0, 0.0], [0.0, 0.0, -6.3721]], "atoms, Å": ["Si -1.7534 -2.3211 -0.3642", "Si -3.7915 -0.7737 -6.008", "Si -4.5259 -2.3211 -2.8219", "Si -1.0191 -0.7737 -3.5502", "Rh -2.7604 -2.3211 -4.4763", "Rh -2.7846 -0.7737 -1.8959", "Rh -5.5329 -2.3211 -5.0819", "Rh -0.0121 -0.7737 -1.2902"], "supercell, in primitive vectors": [[-3, 2, 0], [-3, -2, 0], [3, 0, 2]]}, "N between the sites": {"place in the crystal, Å": [-2.708, -0.774, -6.544], "nearest atoms, from there": ["N 0 0 0", "Si -1.48 0 0.889", "Si 0.982 1.504 -0.139", "Si 0.982 -1.504 -0.139", "Rh -0.115 0 -2.009", "Rh -0.071 1.624 2.214", "Rh -0.071 -1.624 2.214", "Rh 2.725 0 -1.202", "Rh -2.901 0 -1.112", "Si -1.074 -3.1 0.546", "Si -1.074 3.1 0.546", "Si 1.646 0 3.02", "Rh 2.721 1.528 1.464", "Rh 2.721 -1.528 1.464", "Rh -0.066 3.044 -1.69", "Rh -0.066 -3.044 -1.69", "Si -1.831 1.554 -2.671", "Si -1.831 -1.554 -2.671", "Rh -2.858 1.739 1.476", "Rh -2.858 -1.739 1.476", "Si 1.71 0 -3.496", "Rh 2.696 3.059 -1.132", "Rh 2.696 -3.059 -1.132", "Rh -2.843 -3.089 -1.122", "Rh -2.843 3.089 -1.122", "Si 4.456 0 0.496"]}, "N bound to a vacancy on the Si site": {"place in the crystal, Å": [-1.753, -2.321, -0.364], "nearest atoms, from there": ["N -0.878 0 0.162", "Rh -1.03 -1.522 -1.57", "Rh -1.03 1.522 -1.57", "Rh 1.753 0 1.716", "Si -2.007 1.395 0.673", "Si -2.007 -1.395 0.673", "Rh 1.751 -1.646 -0.994", "Rh 1.751 1.646 -0.994", "Rh -0.993 0 2.412", "Si 0.003 -3.05 -0.022", "Si 0.003 3.05 -0.022", "Si 0.744 -1.521 -3.202", "Si 0.744 1.521 -3.202", "Si 0.731 1.553 3.214", "Si 0.731 -1.553 3.214", "Si 2.752 0 -2.428", "Si -2.783 0 -2.5", "Rh -1.012 2.994 2.217", "Rh -1.012 -2.994 2.217", "Si 3.484 -1.535 0.698", "Si 3.484 1.535 0.698", "Rh 1.765 -3.053 1.635", "Rh 1.765 3.053 1.635", "Rh -3.782 0 1.696", "Rh -3.809 1.523 -0.931", "Rh -3.809 -1.523 -0.931", "Rh -1.005 0 -4.145"]}, "N bound to a vacancy on the Rh site": {"place in the crystal, Å": [-2.76, -2.321, -4.476], "nearest atoms, from there": ["N 0.344 0 -1.163", "Si -0.855 -1.392 -1.378", "Si -0.855 1.392 -1.378", "Si -1.704 0 1.601", "Si 1.726 -1.622 0.918", "Si 1.726 1.622 0.918", "Rh 2.525 0 -0.583", "Rh -2.74 0 -0.599", "Si 1.058 0 -2.765", "Rh -0.027 -1.542 2.529", "Rh -0.027 1.542 2.529", "Rh 0.012 -3.163 -0.003", "Rh 0.012 3.163 -0.003", "Si -1.758 -3.066 1.646", "Si -1.758 3.066 1.646", "Si 1 3.141 -2.249", "Si 1 -3.141 -2.249", "Si 3.697 0 1.63", "Rh -2.746 -3.072 -0.588", "Rh -2.746 3.072 -0.588", "Si -3.795 1.523 0.931", "Si -3.795 -1.523 0.931", "Si 1.003 0 4.091", "Rh 2.775 3.159 -0.621", "Rh 2.775 -3.159 -0.621", "Rh 0.017 1.745 -3.888", "Rh 0.017 -1.745 -3.888"]}}, "run_times": ["r²SCAN relaxation of the perfect crystal in our DFT code (8 atoms): 25 s on 8 vCPUs (AMD EPYC).", "r²SCAN relaxations from several starts, without symmetry, in our DFT code, 3 runs (64 to 65 atoms): 2,385 to 2,673 s each on 16 vCPUs (Intel Xeon, Intel Xeon 6975P-C).", "r²SCAN search for lower electronic states in our DFT code, 3 runs (64 to 65 atoms): 401 to 1,349 s each on 16 vCPUs (AMD EPYC, Intel Xeon 6975P-C, Intel Xeon Platinum 8488C).", "PBEsol stresses of the perfect crystal, for its volume, in our DFT code (8 atoms): 35 s on 8 vCPUs (AMD EPYC).", "PBEsol search for lower electronic states in our DFT code, 3 runs (64 to 65 atoms): 282 to 503 s each on 16 vCPUs (Intel Xeon, Intel Xeon 6975P-C).", "RPBE stresses of the perfect crystal, for its volume, in our DFT code (8 atoms): 33 s on 8 vCPUs (AMD EPYC).", "RPBE search for lower electronic states in our DFT code, 3 runs (64 to 65 atoms): 245 to 452 s each on 16 vCPUs (Intel Xeon, Intel Xeon 6975P-C).", "r²SCAN relaxation in our DFT code, 5 runs (192 to 193 atoms): 490 to 1,118 s each on 16 vCPUs (AMD EPYC 9755, Intel Xeon, Intel Xeon 6975P-C, Intel Xeon Platinum 8488C).", "r²SCAN residual resistivity in our DFT code, 8 runs (64 to 193 atoms): 168 to 1,060 s each on 16 vCPUs (AMD EPYC, AMD EPYC 9755, AMD EPYC 9R45, Intel Xeon, Intel Xeon 6975P-C).", "PBEsol residual resistivity in our DFT code, 3 runs (192 to 193 atoms): 350 to 977 s each on 16 vCPUs (AMD EPYC, Intel Xeon, Intel Xeon Platinum 8488C).", "RPBE residual resistivity in our DFT code, 3 runs (192 to 193 atoms): 438 to 1,163 s each on 16 vCPUs (AMD EPYC, Intel Xeon, Intel Xeon 6975P-C).", "LAK stresses of the perfect crystal, for its volume, in our DFT code (8 atoms): 53 s on 8 vCPUs (AMD EPYC).", "LAK residual resistivity in our DFT code, in which at least one calculation stopped for want of memory, 2 runs: 403 to 470 s each on 16 vCPUs (Intel Xeon, Intel Xeon 6975P-C).", "LAK residual resistivity in our DFT code, 2 runs (192 to 193 atoms): 30 to 33 s each on one H100.", "r²SCAN single point on the perfect supercell in our DFT code, 2 runs (64 to 192 atoms): 18 to 45 s each on 16 vCPUs (AMD EPYC).", "PBEsol single point on the perfect supercell in our DFT code (192 atoms): 60 s on 16 vCPUs (Intel Xeon).", "RPBE single point on the perfect supercell in our DFT code (192 atoms): 29 s on 16 vCPUs (AMD EPYC).", "r²SCAN stresses of the perfect crystal, for its volume, in our DFT code (8 atoms): 57 s on 8 vCPUs (AMD EPYC).", "LAK residual resistivity in our DFT code (192 atoms): 892 s on 16 vCPUs (Intel Xeon 6975P-C)."]}